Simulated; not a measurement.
{"formula": "SrCaLa2", "space_group": "R3m", "property": "plasma frequency and Fermi velocity", "method": {"name": "r²SCAN", "program": "The DFT code and BoltzTraP2 26.3.1", "known_error": "In our tests on 28 metals, its plasma frequencies missed the measured ones by 13% in the median and were mostly too high, most of all in the magnets Fe and FeSn, at 1.7 and 2.6 times the measured."}, "notes": ["BoltzTraP2 interpolated the bands from 981 irreducible k-points. The sums over the Fermi surface are at 300 K, without spin–orbit coupling. The plasma frequency is Drude's, unscreened. All electrons are taken to have one mean free path λ, which isn't calculated. Correlations that make electrons heavier are left out.", "These are the figures of the magnetic order that is given, and can change much with that order.", "The remaining notes are on the crystal's structure and ground state.", "r²SCAN can give a metal moments that are too large, or that the real one lacks, and can choose the wrong order."], "caution": "The crystal's structure or ground state is in some doubt; see the notes after the results.", "structure": {"cell": {"a": 3.96, "c": 39.199}, "sites": [["Sr", "3a", 0, 0, 0], ["Ca", "3a", 0, 0, 0.2451], ["La", "3a", 0, 0, 0.4954], ["La", "3a", 0, 0, 0.7536]], "relaxed_in": "r²SCAN", "starting_structure": "a calculated one from the Alexandria database"}, "values": {"plasma_frequency_eV": 1.56, "rms_fermi_velocity_1e5_m_per_s": 2.33, "resistivity_times_mean_free_path_1e-16_ohm_m2": 50.0, "lowest_plasma_frequency_eV": 1.55, "highest_plasma_frequency_eV": 1.56, "resistivity_times_mean_free_path_along_best_axis_1e-16_ohm_m2": 49.9, "resistivity_times_mean_free_path_along_worst_axis_1e-16_ohm_m2": 50.1, "spin_polarisation_of_current_percent": 29}, "ground_state": {"method": "r²SCAN", "program": "dft", "energy_above_hull_meV_per_atom": 36, "magnetic_order": "ferromagnetic", "kind_of_order_is_decided_in_this_method": false}, "notes_on_the_results": {"notes": ["The plasma frequency is 1.56 eV in the ab plane and 1.55 along c, with a root mean square of 1.56.", "The resistivity times λ is 50.1 × 10⁻¹⁶ Ω m² in the ab plane and 49.9 along c, with a harmonic mean of 50.0.", "The mean plasma frequency is 1.25 eV for the majority spin and 0.93 eV for the minority spin, which add in squares. In these sums the two spins have 0.55 and 0.21 states per eV and atom, with root-mean-square velocities of 2.21 and 2.62 × 10⁵ m/s. With one relaxation time, the current's spin polarisation is 29%, in favour of the majority spin.", "The remaining notes are on the crystal's structure and ground state.", "The magnetic order is undecided, since no order with opposed spins was tried."]}, "run_times": {"this_property": ["r²SCAN single point with band energies, 7 runs (4 atoms, 1,352 k-points, spin-polarised): from 37 s (bands at 49 k-points) to 4.7 min (bands at 981 k-points) on 16 vCPUs, summing to 13 min.", "BoltzTraP2, band interpolation and Boltzmann transport, 4 runs (4 atoms): from 3 s (10 bands, 49 irreducible k-points) to 11 s (12 bands, 981 irreducible k-points) on 4 vCPUs (AMD EPYC), summing to 23 s.", "Together these used 3.4 vCPU-hours."]}}